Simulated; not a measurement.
{"formula": "MgTi4S8", "space_group": "C2/m", "property": "optical response and colour of a metal", "method": {"name": "r²SCAN", "program": "dft", "known_error": "In our tests on 21 metals, its reflectance near 633 nm missed the measured one by 4 percentage points in the median, but by 19 to 28 in copper, TiN and AuAl₂, and in an earlier test by 38 in VN."}, "notes": ["The spectrum is that of independent particles, without local fields or spin–orbit coupling. The free electrons' damping isn't calculated, but taken as 0.1 eV. The transitions between bands are smeared by 0.1 eV, and their lifetimes, which would smooth peaks and dips, are left out.", "A reflectance is a flat surface's at normal incidence, and the colour is that of its mirror reflection in daylight. They and ε are means over polarisations. The film is free-standing and has that mean ε, and the sunlight is AM1.5G. The sphere is far smaller than the wavelength, and a value for a range is a mean over photon energy. The dip is the lowest clear local minimum from 390 to 750 nm, and its place is only rough.", "The lowest plasmon is taken as the first energy at which ε₁ rises through zero with an ε₂ under 2, or under 5 if that zero is sharp. The strongest peak of energy loss can lie far higher."], "caution": "The crystal's structure or ground state is in some doubt; see the notes after the results.", "structure": {"cell": {"a": 11.857, "b": 6.86, "c": 8.494, "beta": 133.52}, "sites": [["Mg", "2a", 0, 0, 0], ["Ti", "4h", 0, 0.2591, 0.5], ["Ti", "4i", 0.2607, 0, 0.515], ["S", "4i", 0.0261, 0, 0.7237], ["S", "4i", 0.4647, 0, 0.2629], ["S", "8j", 0.2173, 0.247, 0.2649]], "relaxed_in": "r²SCAN", "starting_structure": "a calculated one from the Alexandria database"}, "values": {"unscreened_plasma_energy_of_free_electrons_eV": 2.76, "least_unscreened_plasma_energy_over_polarisations_eV": 0.87, "polarisation_of_plasmon_and_onset": "in the direction in which the crystal conducts best", "lowest_plasmon_eV": 0.92, "interband_onset_eV": null, "width_of_clear_window_above_plasmon_eV": 0.05, "reflectance_percent": {"450 nm": 21, "550 nm": 32, "633 nm": 37, "650 nm": 37}, "permittivity_at_633_nm": {"ε1": 4.4, "ε2": 9.0}, "dip_in_reflectance": {"wavelength_nm": 440, "reflectance_percent": 21}, "interband_ε2": {"0.5 eV": 2.1, "0.75 eV": 0.46, "1 eV": 1.0, "1.25 eV": 7.1, "1.5 eV": 7.0, "2 eV": 8.6, "3 eV": 3.5, "5 eV": 8.8}, "colour_CIELAB": {"L*": 63, "a*": 3, "b*": 16, "C*": 17}, "sunlight_absorbed_by_an_opaque_piece_percent": 66, "daylight_through_a_10_nm_film_percent": 55, "width_of_hyperbolic_range_eV": 0.5, "absorption_of_a_small_sphere_in_water_um2_per_um3": {"400 to 700 nm": 15, "700 to 1350 nm": 5.1}, "mean_interband_ε2_from_800_to_2500_nm": 3.5}, "ground_state": {"method": "r²SCAN", "program": "dft", "energy_above_hull_meV_per_atom": 2, "magnetic_order": "none"}, "notes_on_the_results": {"notes": ["The free electrons' plasma energy is 2.76 eV (3.4 along a, 3.2 along b and 0.9 perpendicular to the ab plane). The plasmon is given for light polarised in the direction in which the crystal conducts best. With the transitions between bands, the lowest plasmon lies at 0.92 eV, where that polarisation's ε₁ rises through zero and ε₂, with the free electrons' part, is 2.0. With such a loss a zero counts only if its width is under a fifth of its energy, and this one's width is 0.07 eV, which depends on the assumed damping.", "Up to 8 eV, the mean ε₂ of the transitions between bands has local peaks of 9.3 at 1.9 eV and 11 at 4.5 eV. For light polarised in the direction in which the crystal conducts best, the ε₂ of the transitions between bands is already over 1 at 0.3 eV, the lowest energy that is looked at, so no onset is given. But it falls under 1 higher up. Counting only energies below 5 eV, it stays there longest from 0.68 eV, and that stretch ends at 0.97 eV. It stays under 1 from the plasmon up to 0.97 eV, which is a clear window of 0.05 eV, less than the transitions are smeared by.", "At 633 nm, by axis, ε is 2.0 + 11i along a, 2.3 + 12i along b and 8.8 + 4.0i perpendicular to the ab plane. Depending on the polarisation, the reflectance runs from 27 to 42%, a contrast of 14 points by the unrounded values.", "Between 0.5 and 5 eV, a small sphere of it in water absorbs with its most prominent peak at 0.85 eV, where its cross-section for each volume is 28 μm² per μm³ and ε is −3.4 + 2.2i for the polarisation that absorbs most. By 5 eV that cross-section has risen further, to 43. The sphere's plasmon needs ε₁ near −3.5 and a small ε₂.", "From 0.38 eV to 0.88 eV the crystal is hyperbolic: ε₁ is negative for one polarisation and positive for another, and in both larger in size than ε₂. The loss matters least at 0.57 eV, where ε is −28 + 7.8i along a and 5.4 + 0.78i perpendicular to the ab plane. Its lower end is set by the positive ε₁, and just beyond it ε is 2.0 + 2.2i perpendicular to the ab plane. Its upper end is set by the negative ε₁, and just beyond it ε is −1.6 + 2.1i along a.", "The remaining notes are on the crystal's structure and ground state.", "Learned potentials relaxed some other structures of this formula and put them higher, and DFT didn't calculate them, so one may still be lower."]}, "run_times": {"this_property": ["r²SCAN single point with independent-particle optics (13 atoms, 240 k-points, 120-point k-mesh for the optics, 148 bands, k·p interpolation between the k-points): 39 s on 16 vCPUs (AMD EPYC)."]}}